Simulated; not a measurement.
{"formula": "ZrNiCuAl", "space_group": "P-3m1", "property": "relaxed structure and formation energy", "method": {"name": "r²SCAN", "program": "dft", "known_error": "On alloys and other crystals with few anions or none in our tests, it missed measured formation enthalpies by 0.05 eV per atom and volumes by 1.5% on average. Its competing phases and elements may have used any of our builds. Put on one zero, their energies agreed within 0.13 meV per atom in nine of ten, but about one magnetic run in fifty ended in another state."}, "notes": ["A learned potential took the relaxation's first steps, and DFT finished it. No distortion of lower symmetry was looked for, except any that an order of spins or orbitals brings, so the crystal may be unstable against one.", "The hull is built from a list of measured and predicted phases of these elements, in the same method. Most of those were relaxed by a learned potential and then loosely by DFT, which in a few left the potential's cell as it was.", "In our tests the cohesive energies of 22 transition metals missed by 0.4 eV per atom on average, and a compound carries its elements' errors in proportion.", "The states at the Fermi level are averaged over about 0.1 eV.", "A label such as Al1 counts that element's sites, in the structure's order.", "The formation energy is relative to ω-Zr (lower in r²SCAN than its usual form), ferromagnetic fcc Ni, fcc Cu and fcc Al.", "Our list of phases has no other structure of this formula, so none was compared."], "values": {"formation_energy_eV_per_atom": -0.523, "energy_above_hull_meV_per_atom": 6, "cohesive_energy_eV_per_atom": 4.98, "band_gap_eV": 0.0, "states_at_fermi_level_per_eV_per_atom": 0.53, "unenhanced_sommerfeld_coefficient_mJ_per_K2_per_mol_of_atoms": 1.24, "density_g_per_cm3": 6.71, "volume_Å3_per_atom": 14.88, "magnetic_order": "none", "dimensions_of_bonding": 3, "is_polar": false, "nearest_neighbours_Å": {"Ni–Al": 2.48, "Cu–Al": 2.49, "Zr–Ni": 2.6}, "neighbours": {"Zr": "4 Ni (1 at 2.60 and 3 at 2.70 Å), 4 Cu at 2.77 Å and 6 Al (3 at 3.07 and 3 at 3.17 Å)", "Ni": "3 Al at 2.48 Å, 4 Zr (1 at 2.60 and 3 at 2.70 Å), 1 Cu at 2.65 Å and 3 Ni at 2.74 Å", "Cu": "3 Al at 2.49 Å, 1 Ni at 2.65 Å, 3 Cu at 2.76 Å and 4 Zr at 2.77 Å", "Al1": "6 Ni at 2.48 Å and 6 Zr at 3.07 Å", "Al2": "6 Cu at 2.49 Å and 6 Zr at 3.17 Å"}, "lowest_mixture_of_other_formulas": [{"formula": "Zr2Ni3CuAl2", "space_group": "P3m1", "share_of_atoms": 0.525, "formation_energy_eV_per_atom": -0.584, "structure_is_from": "OQMD"}, {"formula": "Zr6Cu16Al7", "space_group": "Fm-3m", "share_of_atoms": 0.272, "formation_energy_eV_per_atom": -0.39, "structure_is_from": "the Materials Project"}, {"formula": "ZrNiAl", "space_group": "P-62m", "share_of_atoms": 0.159, "formation_energy_eV_per_atom": -0.677, "structure_is_from": "the Materials Project"}, {"formula": "Zr14Cu51", "space_group": "P-6", "share_of_atoms": 0.044, "formation_energy_eV_per_atom": -0.176, "structure_is_from": "the Materials Project"}], "energy_above_that_mixture_meV_per_atom": 6}, "structure": {"cell": {"a": 4.141, "c": 8.018}, "sites": [["Zr", "2d", "1/3", "2/3", 0.2402], ["Ni", "2d", "1/3", "2/3", 0.9165], ["Cu", "2d", "1/3", "2/3", 0.5856], ["Al", "1a", 0, 0, 0], ["Al", "1b", 0, 0, 0.5]], "relaxed_in": "r²SCAN", "before_relaxation": {"source": "a calculated one from the Open Quantum Materials Database", "space_group": "P-3m1", "cell": {"a": 4.18, "c": 8.055}, "sites": [["Zr", "2d", "1/3", "2/3", 0.2401], ["Ni", "2d", "1/3", "2/3", 0.9161], ["Cu", "2d", "1/3", "2/3", 0.5874], ["Al", "1a", 0, 0, 0], ["Al", "1b", 0, 0, 0.5]]}}, "notes_on_the_results": {"notes": ["No lower state came from starting with parallel or opposed spins."]}, "run_times": {"relaxation_and_ground_state": ["The learned potential PET-OMat, first guess at the structure, which DFT may not use (8 atoms): 10 s on 4 vCPUs (Intel Xeon).", "r²SCAN single point, 10 runs (8 atoms): from 7 s (500 k-points, light settings) to 13 s (375 k-points, spin-polarised, light settings) on 4 vCPUs, summing to 1.7 min.", "r²SCAN single point, 4 runs (16 atoms, spin-polarised, light settings): from 7 s (225 k-points) to 14 s (288 k-points) on 16 vCPUs (AMD EPYC), summing to 46 s.", "r²SCAN relaxation (8 atoms, 405 k-points, 6 steps): 7 s on 16 vCPUs (AMD EPYC).", "r²SCAN single point with band energies (8 atoms, 450 k-points, bands at 212 k-points): 7 s on 16 vCPUs (AMD EPYC).", "Together these used 23 vCPU-minutes."]}}